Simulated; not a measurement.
{"formula": "K5ThF9", "space_group": "Cmc2_1", "property": "dielectric response", "method": {"name": "r²SCAN perturbation theory, at 0 K", "program": "dft", "known_error": "In our tests against measurements, in r²SCAN, electronic permittivities of main-group and closed-shell compounds were typically 4% too high (65 crystals), and static ones under 20 were 4% off (85, mostly measured at room temperature)."}, "notes": ["The indices and the reflectance, at normal incidence, hold well below the gap and above the vibrations, and the polarisability is by Clausius and Mossotti's relation. A single permittivity is a mean over directions, and the single index and the reflectance follow from the mean electronic permittivity. The principal indices are listed lowest first, and the birefringence is their spread.", "Tensors have x along a and y in the plane of a and b, and a Born tensor is that of the atom at its site's listed position, with a row for each direction of the field. An element's sites are numbered in the structure's order.", "The listed frequencies are harmonic, at Γ and transverse, with each degenerate set given once. Stability away from Γ wasn't calculated.", "The static permittivity is for a cell that keeps its shape, so it leaves out any part from a piezoelectric strain.", "The values leave out spin–orbit coupling.", "The remaining notes are on the crystal's structure and ground state.", "The gap of a halide in r²SCAN is typically 25 to 35% too narrow, by our tests."], "values": {"static_permittivity": 8.03, "electronic_permittivity": 2.06, "ionic_permittivity": 5.97, "refractive_index": 1.44, "principal_refractive_indices": [1.428, 1.436, 1.442], "birefringence": 0.014, "reflectance_below_the_gap": 0.032, "electronic_polarisability_Å3_per_formula_unit": 16.5, "static_permittivity_tensor": [[5.44, 0, 0], [0, 6.73, 0], [0, 0, 11.9]], "electronic_permittivity_tensor": [[2.06, 0, 0], [0, 2.08, 0], [0, 0, 2.04]], "born_charges_e": [{"site": "K1", "mean": 1.18, "tensor": [[1.35, 0, 0], [0, 1.11, 0.01], [0, 0.02, 1.09]]}, {"site": "K2", "mean": 1.16, "tensor": [[1.19, -0.03, -0.13], [-0.03, 1.15, 0.01], [-0.16, 0, 1.15]]}, {"site": "K3", "mean": 1.17, "tensor": [[1.18, -0.08, -0.09], [-0.09, 1.23, 0.03], [-0.1, 0.02, 1.1]]}, {"site": "Th", "mean": 4.68, "tensor": [[4.57, 0, 0], [0, 4.95, -0.06], [0, -0.07, 4.51]]}, {"site": "F1", "mean": -1.13, "tensor": [[-1.2, 0, 0], [0, -1.09, -0.07], [0, -0.06, -1.1]]}, {"site": "F2", "mean": -1.19, "tensor": [[-0.94, 0, 0], [0, -1.69, -0.1], [0, -0.1, -0.94]]}, {"site": "F3", "mean": -1.17, "tensor": [[-0.95, 0, 0], [0, -1.08, 0.31], [0, 0.3, -1.46]]}, {"site": "F4", "mean": -1.16, "tensor": [[-0.88, 0, 0], [0, -0.88, -0.13], [0, -0.14, -1.73]]}, {"site": "F5", "mean": -1.17, "tensor": [[-0.91, 0, 0], [0, -1.29, -0.5], [0, -0.47, -1.31]]}, {"site": "F6", "mean": -1.19, "tensor": [[-1.25, -0.5, 0.2], [-0.5, -1.38, 0.24], [0.2, 0.25, -0.94]]}, {"site": "F7", "mean": -1.16, "tensor": [[-1.63, 0.23, 0.06], [0.23, -1.01, -0.05], [0.07, -0.06, -0.84]]}], "infrared_active_frequencies_cm-1": [43, 43, 64, 65, 77, 78, 81, 84, 87, 94, 96, 99, 100, 102, 108, 109, 124, 125, 126, 127, 131, 133, 141, 142, 152, 154, 157, 160, 164, 170, 171, 175, 176, 181, 184, 191, 193, 202, 205, 211, 217, 217, 220, 223, 230, 237, 239, 245, 258, 260, 267, 273, 284, 284, 289, 290, 302, 303, 326, 326, 327, 339, 341, 354, 366, 385, 462, 464], "permittivity_that_each_adds": [0.01, 1.03, 0.06, 0.55, 0.4, 0.01, 0.03, 0.02, 0.0, 0.04, 0.13, 0.06, 0.0, 0.01, 0.03, 0.0, 0.02, 0.38, 0.12, 0.01, 0.0, 0.0, 0.3, 0.0, 0.02, 0.04, 0.11, 0.14, 0.18, 0.0, 0.03, 0.02, 0.0, 0.04, 0.13, 0.14, 0.0, 0.02, 0.07, 0.09, 0.03, 0.31, 0.13, 0.02, 0.03, 0.1, 0.11, 0.24, 0.03, 0.01, 0.02, 0.02, 0.06, 0.0, 0.02, 0.01, 0.01, 0.01, 0.09, 0.01, 0.14, 0.22, 0.06, 0.02, 0.01, 0.0, 0.0, 0.0], "other_optical_frequencies_cm-1": [48, 54, 64, 66, 99, 106, 124, 142, 145, 162, 172, 196, 207, 215, 232, 240, 287, 326, 339], "highest_polar_longitudinal_frequency_cm-1": 465}, "measured": ["Measured on K5ThF9 (phase not stated): refractive index 1.403 (at 589 nm, middle principal value).", "Measured on K5ThF9 (phase not stated): refractive index 1.397 (at 589 nm, least principal value)."], "structure": {"cell": {"a": 7.865, "b": 12.745, "c": 10.553}, "sites": [["K", "4a", 0, 0.0779, 0], ["K", "8b", 0.2406, 0.1398, 0.3432], ["K", "8b", 0.2487, 0.3979, 0.1895], ["Th", "4a", 0, 0.338, 0.5421], ["F", "4a", 0, 0.0204, 0.2503], ["F", "4a", 0, 0.1495, 0.5143], ["F", "4a", 0, 0.2503, 0.7439], ["F", "4a", 0, 0.3021, 0.3279], ["F", "4a", 0, 0.4576, 0.7064], ["F", "8b", 0.1833, 0.4713, 0.4739], ["F", "8b", 0.2246, 0.2222, 0.0609]], "relaxed_in": "r²SCAN", "starting_structure": "a measured one from the Crystallography Open Database"}, "ground_state": {"method": "r²SCAN", "program": "dft", "energy_above_hull_meV_per_atom": 3, "magnetic_order": "none"}, "notes_on_the_results": {"notes": ["Of the 5.97 that the ions add to the mean permittivity, 1.03 comes from the vibration at 43 cm⁻¹ (kinetic energy 48% Th, 34% F and 18% K) and 0.55 from that at 65 cm⁻¹ (53% K, 36% F and 10% Th). The polar vibrations' mean frequency, weighted by what each adds and taken over inverse squares, is 80 cm⁻¹.", "The lowest optical vibration's kinetic energy is 82% F and 17% K, and the highest one's 99% F."]}, "run_times": {"this_property": ["r²SCAN DFPT Γ-point phonons, permittivity and Born charges with their ground state (30 atoms, 3×3×3 k-mesh, further k-points of its own for the field's response): 7 s on one H100 GPU."]}}